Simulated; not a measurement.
{"formula": "ZrTa4Mo5", "space_group": "P4/mmm", "property": "optical response and colour of a metal", "method": {"name": "r²SCAN", "program": "dft", "known_error": "In our tests on 21 metals, its reflectance near 633 nm missed the measured one by 4 percentage points in the median, but by 19 to 28 in copper, TiN and AuAl₂, and in an earlier test by 38 in VN."}, "notes": ["The spectrum is that of independent particles, without local fields or spin–orbit coupling. The free electrons' damping isn't calculated, but taken as 0.1 eV. The transitions between bands are smeared by 0.1 eV, and their lifetimes, which would smooth peaks and dips, are left out.", "A reflectance is a flat surface's at normal incidence, and the colour is that of its mirror reflection in daylight. They and ε are means over polarisations. The film is free-standing and has that mean ε, and the sunlight is AM1.5G. The sphere is far smaller than the wavelength, and a value for a range is a mean over photon energy. The dip is the lowest clear local minimum from 390 to 750 nm, and its place is only rough.", "The lowest plasmon is taken as the first energy at which ε₁ rises through zero with an ε₂ under 2, or under 5 if that zero is sharp. The strongest peak of energy loss can lie far higher. Over 8 eV ε₁ often grazes zero, so the plasmon can be many eV wide, and another zero could have counted. Its energy hasn't been tested against measurement."], "structure": {"cell": {"a": 3.231, "c": 16.283}, "sites": [["Zr", "1a", 0, 0, 0], ["Ta", "2g", 0, 0, 0.204], ["Ta", "2g", 0, 0, 0.4017], ["Mo", "1d", 0.5, 0.5, 0.5], ["Mo", "2h", 0.5, 0.5, 0.108], ["Mo", "2h", 0.5, 0.5, 0.3032]], "relaxed_in": "r²SCAN", "starting_structure": "a calculated one from the Alexandria database"}, "values": {"unscreened_plasma_energy_of_free_electrons_eV": 6.88, "least_unscreened_plasma_energy_over_polarisations_eV": 5.7, "polarisation_of_plasmon_and_onset": "across c", "lowest_plasmon_eV": 14.63, "interband_onset_eV": null, "reflectance_percent": {"450 nm": 48, "550 nm": 51, "633 nm": 54, "650 nm": 56}, "permittivity_at_633_nm": {"ε1": -3.1, "ε2": 16}, "dip_in_reflectance": {"wavelength_nm": 480, "reflectance_percent": 48}, "interband_ε2": {"0.5 eV": 80, "0.75 eV": 39, "1 eV": 32, "1.25 eV": 31, "1.5 eV": 17, "2 eV": 16, "3 eV": 19, "5 eV": 16}, "plasmonic_quality_−ε1/ε2_at_633_nm": 0.19, "colour_CIELAB": {"L*": 77, "a*": 2, "b*": 3, "C*": 3}, "sunlight_absorbed_by_an_opaque_piece_percent": 33, "daylight_through_a_10_nm_film_percent": 26, "width_of_hyperbolic_range_eV": 0.0, "absorption_of_a_small_sphere_in_water_um2_per_um3": {"400 to 700 nm": 14, "700 to 1350 nm": 3.9}, "mean_interband_ε2_from_800_to_2500_nm": 35}, "ground_state": {"method": "r²SCAN", "program": "dft", "energy_above_hull_meV_per_atom": 52, "magnetic_order": "none"}, "notes_on_the_results": {"notes": ["The free electrons' plasma energy is 6.88 eV (7.4 across c and 5.7 along c). The plasmon is given for light polarised across c, where the crystal conducts best. That polarisation's ε₁ first rises through zero at 2.32 eV, but with an ε₂ of 16 that is too damped to count as a plasmon. The lowest zero that is sharp, or has little loss, is the plasmon at 14.63 eV.", "Up to 8 eV, the mean ε₂ of the transitions between bands has a local peak of 23 at 4.1 eV. For light polarised across c, the ε₂ of the transitions between bands is already over 1 at 0.3 eV, the lowest energy that is looked at, so no onset is given. A clear window, in which it stays under 1 just above the plasmon, is looked for only where the plasmon lies under 5 eV.", "The absorption of a small sphere of it in water has no strong, clear peak between 0.5 and 5 eV, but rises to 32 μm² per μm³ by 5 eV. The sphere's plasmon needs ε₁ near −3.5 and a small ε₂.", "From 2.19 eV to 2.32 eV, ε₁ is negative for one polarisation and positive for another. But to count as hyperbolic it has to be larger in size than ε₂ in both, and no such range is 0.05 eV wide. Within that stretch it comes nearest at 2.26 eV, where ε is −0.51 + 16i across c and 0.59 + 18i along c."]}, "run_times": {"this_property": ["r²SCAN single point with independent-particle optics (10 atoms, 392 k-points, 171 bands, k·p interpolation between the k-points): 2.0 min on 4 vCPUs (AMD EPYC)."]}}